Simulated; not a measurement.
{"formula": "Ba2Cu4GaGe3", "space_group": "P-4m2", "property": "plasma frequency and Fermi velocity", "method": {"name": "r²SCAN", "program": "The DFT code and BoltzTraP2 26.3.1", "known_error": "In our tests on 28 metals, its plasma frequencies missed the measured ones by 13% in the median and were mostly too high, most of all in the magnets Fe and FeSn, at 1.7 and 2.6 times the measured."}, "notes": ["BoltzTraP2 interpolated the bands from 252 irreducible k-points. The sums over the Fermi surface are at 300 K, without spin–orbit coupling. The plasma frequency is Drude's, unscreened. All electrons are taken to have one mean free path λ, which isn't calculated. Correlations that make electrons heavier are left out."], "values": {"plasma_frequency_eV": 4.66, "rms_fermi_velocity_1e5_m_per_s": 5.88, "resistivity_times_mean_free_path_1e-16_ohm_m2": 13.8, "lowest_plasma_frequency_eV": 3.57, "highest_plasma_frequency_eV": 5.12, "resistivity_times_mean_free_path_along_best_axis_1e-16_ohm_m2": 11.4, "resistivity_times_mean_free_path_along_worst_axis_1e-16_ohm_m2": 23.7}, "structure": {"cell": {"a": 4.362, "c": 10.528}, "sites": [["Ba", "2g", 0, 0.5, 0.2461], ["Cu", "1a", 0, 0, 0], ["Cu", "1b", 0.5, 0.5, 0], ["Cu", "2g", 0, 0.5, 0.6232], ["Ga", "1c", 0.5, 0.5, 0.5], ["Ge", "1d", 0, 0, 0.5], ["Ge", "2g", 0, 0.5, 0.8828]], "relaxed_in": "r²SCAN", "starting_structure": "a calculated one from the Alexandria database"}, "ground_state": {"method": "r²SCAN", "program": "dft", "energy_above_hull_meV_per_atom": 102, "magnetic_order": "none"}, "notes_on_the_results": {"notes": ["The plasma frequency is 5.12 eV in the ab plane and 3.57 along c, with a root mean square of 4.66. On their own k-mesh, these sums have 0.48 states per eV and atom at the Fermi level.", "The resistivity times λ is 11.4 × 10⁻¹⁶ Ω m² in the ab plane and 23.7 along c, with a harmonic mean of 13.8."]}, "run_times": {"this_property": ["r²SCAN single point with band energies (10 atoms, 256 k-points, bands at 50 k-points): 26 s on 4 vCPUs (AMD EPYC).", "r²SCAN single point with band energies, 4 runs (10 atoms, 256 k-points): from 19 s (bands at 115 k-points) to 38 s (bands at 320 k-points) on 16 vCPUs (AMD EPYC), summing to 2.1 min.", "BoltzTraP2, band interpolation and Boltzmann transport, 3 runs (10 atoms, 6 bands): from 4 s (50 irreducible k-points) to 6 s (252 irreducible k-points) on 4 vCPUs (AMD EPYC), summing to 14 s.", "Together these used 36 vCPU-minutes."]}}